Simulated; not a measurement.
{"formula": "ZrNb2AlB8", "space_group": "P6/mmm", "property": "optical response and colour of a metal", "method": {"name": "r²SCAN", "program": "dft", "known_error": "In our tests on 21 metals, its reflectance near 633 nm missed the measured one by 4 percentage points in the median, but by 19 to 28 in copper, TiN and AuAl₂, and in an earlier test by 38 in VN."}, "notes": ["The spectrum is that of independent particles, without local fields or spin–orbit coupling. The free electrons' damping isn't calculated, but taken as 0.1 eV. The transitions between bands are smeared by 0.1 eV, and their lifetimes, which would smooth peaks and dips, are left out.", "A reflectance is a flat surface's at normal incidence, and the colour is that of its mirror reflection in daylight. They and ε are means over polarisations. The film is free-standing and has that mean ε, and the sunlight is AM1.5G. The sphere is far smaller than the wavelength, and a value for a range is a mean over photon energy.", "The lowest plasmon is taken as the first energy at which ε₁ rises through zero with an ε₂ under 2, or under 5 if that zero is sharp. The strongest peak of energy loss can lie far higher. Over 8 eV ε₁ often grazes zero, so the plasmon can be many eV wide, and another zero could have counted. Its energy hasn't been tested against measurement."], "values": {"unscreened_plasma_energy_of_free_electrons_eV": 5.18, "least_unscreened_plasma_energy_over_polarisations_eV": 4.41, "polarisation_of_plasmon_and_onset": "across c", "lowest_plasmon_eV": 22.6, "interband_onset_eV": null, "reflectance_percent": {"450 nm": 50, "550 nm": 54, "633 nm": 57, "650 nm": 57}, "permittivity_at_633_nm": {"ε1": -0.02, "ε2": 26}, "interband_ε2": {"0.5 eV": 54, "0.75 eV": 31, "1 eV": 24, "1.25 eV": 28, "1.5 eV": 24, "2 eV": 25, "3 eV": 16, "5 eV": 9.3}, "plasmonic_quality_−ε1/ε2_at_633_nm": 0.0, "colour_CIELAB": {"L*": 79, "a*": 3, "b*": 4, "C*": 5}, "sunlight_absorbed_by_an_opaque_piece_percent": 41, "daylight_through_a_10_nm_film_percent": 22, "width_of_hyperbolic_range_eV": 0.0, "absorption_of_a_small_sphere_in_water_um2_per_um3": {"400 to 700 nm": 13, "700 to 1350 nm": 5.4}, "mean_interband_ε2_from_800_to_2500_nm": 30}, "structure": {"cell": {"a": 3.061, "c": 13.798}, "sites": [["Zr", "1a", 0, 0, 0], ["Nb", "2e", 0, 0, 0.252], ["Al", "1b", 0, 0, 0.5], ["B", "4h", "1/3", "2/3", 0.1313], ["B", "4h", "1/3", "2/3", 0.3824]], "relaxed_in": "r²SCAN", "starting_structure": "a calculated one, made by putting other elements into a structure from the Materials Project or the Crystallography Open Database and relaxing it with the learned potential PET-OMat"}, "ground_state": {"method": "r²SCAN", "program": "dft", "energy_above_hull_meV_per_atom": 39, "magnetic_order": "none"}, "notes_on_the_results": {"notes": ["The free electrons' plasma energy is 5.18 eV (5.5 across c and 4.4 along c). The plasmon is given for light polarised across c, where the crystal conducts best. That polarisation's ε₁ first rises through zero at 1.54 eV, but with an ε₂ of 19 that is too damped to count as a plasmon. The lowest zero that is sharp, or has little loss, is the plasmon at 22.60 eV.", "For light polarised across c, the ε₂ of the transitions between bands is already over 1 at 0.3 eV, the lowest energy that is looked at, so no onset is given. A clear window, in which it stays under 1 just above the plasmon, is looked for only where the plasmon lies under 5 eV.", "At 633 nm, by axis, ε is 1.1 + 23i across c and −2.3 + 31i along c. Depending on the polarisation, it reflects 55% across c and 62% along c, a contrast of 7 points.", "The absorption of a small sphere of it in water has no strong, clear peak between 0.5 and 5 eV, but rises to 46 μm² per μm³ by 5 eV. The sphere's plasmon needs ε₁ near −3.5 and a small ε₂.", "From 0.87 eV to 1.54 eV, ε₁ is negative for one polarisation and positive for another, and that is the widest of several such stretches. But to count as hyperbolic it has to be larger in size than ε₂ in both, and no such range is 0.05 eV wide. Within that stretch it comes nearest at 1.11 eV, where ε is −13 + 23i across c and 19 + 32i along c."]}, "run_times": {"this_property": ["r²SCAN single point with independent-particle optics (12 atoms, 784 k-points, 90 bands, k·p interpolation between the k-points): 65 s on 4 vCPUs (AMD EPYC)."]}}